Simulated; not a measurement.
{"formula": "CaAu5", "space_group": "F-43m", "property": "vacancy", "of": {"defect": "Ca vacancy", "charge": 0}, "method": {"name": "r²SCAN supercell, relaxed in a fixed cell", "program": "our DFT code", "known_error": "In 25 pure metals the vacancy's energy was 0.3 eV from the measured one on average and up to 1.1 eV off; no alloy or metallic compound was checked, and of magnetic compounds only two oxides, whose O vacancies were 0.3 and 0.9 eV too high."}, "notes": ["It is in a supercell of 48 atoms that repeats every 11.0 Å.", "Its cell was run without spin, so no moment was looked for.", "In the compound the chemical potential of Ca is at most its element's, and wherever it is lower, the vacancy costs less by as much.", "The values leave out spin–orbit coupling."], "caution": "Some of these results are doubtful; see the notes after them.", "values": {"formation_energy_with_its_atom_put_in_its_element_eV": 3.4, "the_same_with_no_atom_moved_eV": 3.42, "element_as": "fcc Ca (space group Fm-3m)", "change_of_net_moment_muB": null}, "structure": {"cell": {"a": 7.794}, "sites": [["Ca", "4a", 0, 0, 0], ["Au", "4c", 0.25, 0.25, 0.25], ["Au", "16e", 0.6247, 0.6247, 0.6247]], "relaxed_in": "r²SCAN", "starting_structure": "a calculated one from the Materials Project"}, "ground_state": {"method": "r²SCAN", "program": "our DFT code", "energy_above_hull_meV_per_atom": 1, "magnetic_order": "none"}, "notes_on_the_results": {"notes": ["The energy with no atom moved is rough, since it adds the gain by relaxing as found on the relaxation's coarser k-points.", "Relaxing moves the nearest atoms: 16 Au by 0.02 Å inwards.", "The final run's finer k-points lowered the vacancy's energy by 0.29 eV, which is included. A learned potential (PET-OMat) gave DFT its first guess, and found no other low minimum by pushing the atoms around this vacancy.", "The remaining notes are on the crystal's structure and ground state.", "Only estimates put some other structures of this formula higher, so one may still be lower. They rest partly on a stored DFT result in VASP's r²SCAN+rVV10, shifted by a fit to the scale of our DFT code's r²SCAN, and partly on a structure that a learned potential relaxed, and DFT didn't."]}, "run_times": {"this_property": ["The learned potential PET-OMat, relaxations of a supercell with a vacancy (47 atoms, 1 defect position): 68 s on 16 vCPUs (AMD EPYC).", "Our DFT code, r²SCAN relaxation in a fixed cell, 2 runs (16 k-points, 3 steps): 14 s (47 atoms) and 17 s (48 atoms) on 16 vCPUs (AMD EPYC).", "Our DFT code, r²SCAN single point, 3 runs: from 8 s (6 atoms, 128 k-points) to 35 s (47 atoms, 16 k-points) on 4 vCPUs (AMD EPYC), summing to 61 s.", "Our DFT code, r²SCAN single point (47 atoms, 6×6×6 k-mesh): 60 s on 16 vCPUs (AMD EPYC).", "Together these used 46 vCPU-minutes.", "Its runs, timed or not, include those on the perfect crystal, but not any shared ones behind its element's energy."]}}